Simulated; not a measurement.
{"property": "how strain changes a point defect's energies", "host": "bcc Ta", "formula": "Ta", "defect": "P on a site of Ta", "symbol": "P_Ta", "method": "Plane-wave PAW DFT in our DFT code, in a supercell of 128 sites with 6×6×6 k-points, Methfessel–Paxton smearing of 0.2 eV and the defect's own symmetry, at 0 K and without vibrations, dispersion or spin–orbit coupling. It started on that site and was rattled and relaxed, and no other site was searched. PBEsol relaxed the atoms to 0.005 eV/Å without strain, and to 0.01 at each strain of the series. r²SCAN and RPBE each moved the atoms again, without strain. Each method has its own lattice and elastic constants, and its cutoff's middle is 390 eV in PBEsol, 450 eV in r²SCAN and 390 eV in RPBE. Each relaxed cell was searched for lower electronic states of that symmetry. A strained one starts from the unstrained structure and magnetic order, so another form may come lower under strain. Dipoles come from the stress less the perfect supercell's, averaged over the defect's own symmetry.", "known_error": "On about 4×4×4 k-points the main method (PBEsol, or RPBE in Fe, Co and Ni) missed 63 measured volumes of solutes and vacancies in elemental metals by just over 25% of their mean size on average, with every clear sign right, which narrowly fails a mark that was set beforehand. It was worst in iron and for both vacancies that were checked, whose contractions came out about twice the measured ones. No compound was checked. The series' departures from straight lines depend on the k-mesh, and are unsure.", "definitions": "Strain and stress are positive in tension. The conventional cell's a lies along x and its b in the plane of x and y, and tensors are listed as xx, yy, zz, yz, xz and xy. The elastic dipole is minus the formation energy's slope in the strain, with the atoms' chemical potentials fixed. The relaxation volume is that energy's slope in the pressure, where 1 Å³ is 6.24 meV/GPa. It's the crystal's change of volume at a fixed number of sites. An atom's listed neighbours are only its nearest, and may leave out bonds that are over about a tenth longer. Under biaxial strain the crystal is a film on the named plane with a free face, and under uniaxial stress a bar along the named direction with free sides, both by linear elasticity.", "notes": [], "host_crystal": {"space_group": "Im-3m", "a_b_c_Å": {"PBEsol": [3.281, 3.281, 3.281], "r²SCAN": [3.304, 3.304, 3.304], "RPBE": [3.339, 3.339, 3.339]}, "volume_per_atom_Å3": {"PBEsol": 17.65, "r²SCAN": 18.04, "RPBE": 18.61}, "bulk_modulus_GPa": {"PBEsol": 206, "r²SCAN": 201, "RPBE": 186}, "elastic_constants_in_PBEsol_GPa": {"C11": 286, "C12": 166, "C44": 77}}, "structure_in_PBEsol": {"point_group_within_0.04_Å": "m-3m", "in_words": "One P has 8 Ta at 2.80 Å, and lies on a site of Ta, which in the perfect crystal has 8 neighbours at a mean 2.84 Å.", "nearest_atoms_Å": ["P 0.00 0.00 0.00", "Ta 1.62 1.62 -1.62", "Ta -1.62 -1.62 1.62", "Ta -1.62 -1.62 -1.62", "Ta -1.62 1.62 -1.62", "Ta 1.62 1.62 1.62", "Ta 1.62 -1.62 -1.62", "Ta 1.62 -1.62 1.62", "Ta -1.62 1.62 1.62"]}, "Bader_charges_and_volumes_in_PBEsol": "P -1.20 e and 18.7 Å³", "elastic_dipole_eV": {"PBEsol": [-7.2, -7.2, -7.2, 0.0, 0.0, 0.0], "r²SCAN": [-7.3, -7.3, -7.3, 0.0, 0.0, 0.0], "RPBE": [-6.8, -6.8, -6.8, 0.0, 0.0, 0.0]}, "relaxation_volume_Å3": {"PBEsol": -5.6, "r²SCAN": -5.8, "RPBE": -5.9}, "slopes_of_the_formation_energy": {"meV_per_%_of_biaxial_strain": {"(1 1 0)": {"PBEsol": 69, "r²SCAN": 70, "RPBE": 67}}, "meV_per_%_of_strain_under_uniaxial_stress": {"[1 0 0]": {"PBEsol": 19, "r²SCAN": 18, "RPBE": 17}}}, "agreement_of_the_methods": "Each of the defect's volumes and slopes has 3 methods. Of the 3 that aren't close to zero, they agree on every sign, and their range is a median 4% of the largest size. With PBEsol in VASP at 600 eV, on the same lattice, elastic constants and k-points, the relaxation volume of the defect is -5.6 Å³ against -5.6, which differs by 0% of the host's volume per atom. Its dipole's components change by up to 0.0 eV and its principal values by 0.0, of at most 7.2.", "series_in_PBEsol": {"hydrostatic_pressure": {"volume_change_%": [-1.5, 0.0, 1.5], "pressure_GPa": [3.18, 0.0, -3.0], "defect": {"change_in_formation_energy_meV": [-112, 0, 105], "mean_distance_from_P_to_its_8_nearest_Ta_Å": [2.785, 2.802, 2.819]}}, "biaxial_strain_on_(1 1 0)": {"strain_%": [-2.0, -1.0, 0.0, 1.0, 2.0], "stress_GPa": [-6.45, -3.11, 0.0, 2.81, 5.25], "volume_change_per_unit_strain": 0.96, "defect": {"change_in_formation_energy_meV": [-209, -87, 0, 52, 70], "mean_distance_from_P_to_its_8_nearest_Ta_Å": [2.779, 2.791, 2.802, 2.812, 2.82]}}, "uniaxial_stress_along_[1 0 0]": {"strain_%": [-1.0, 0.0, 1.0], "stress_GPa": [-1.66, 0.0, 1.61], "volume_change_per_unit_strain": 0.26, "defect": {"change_in_formation_energy_meV": [-29, 0, 10], "mean_distance_from_P_to_its_8_nearest_Ta_Å": [2.799, 2.802, 2.805]}}}, "run_times": ["PBEsol relaxation, in our DFT code (128 atoms): 167 s on 32 vCPUs (Intel Xeon).", "PBEsol relaxation and search for lower states of the perfect supercell, in our DFT code (128 atoms): 123 s on 32 vCPUs (AMD EPYC).", "PBEsol relaxation and search for lower states, in our DFT code (128 atoms): 998 s on 32 vCPUs (Intel Xeon).", "PBEsol relaxations and searches for lower states under strain of the perfect supercell, in our DFT code, 3 runs (128 atoms): 315 to 1,614 s each on 32 vCPUs (AMD EPYC).", "PBEsol relaxations and searches for lower states under strain, in our DFT code, 3 runs (128 atoms): 1,169 to 2,363 s each on 32 vCPUs (AMD EPYC, Intel Xeon).", "r²SCAN relaxation and search for lower states of the perfect supercell, in our DFT code (128 atoms): 304 s on 32 vCPUs (AMD EPYC).", "r²SCAN relaxation and search for lower states, in our DFT code (128 atoms): 1,239 s on 32 vCPUs (AMD EPYC).", "RPBE relaxation and search for lower states of the perfect supercell, in our DFT code (128 atoms): 116 s on 32 vCPUs (AMD EPYC).", "RPBE relaxation and search for lower states, in our DFT code (128 atoms): 886 s on 32 vCPUs (AMD EPYC)."]}